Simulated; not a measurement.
{"formula": "Cs3Bi2I6Cl3", "space_group": "P-3m1", "property": "orbital make-up of the electronic states", "method": {"name": "r²SCAN+rVV10, with Löwdin's projections of the states", "program": "our DFT code", "known_error": "In our tests on 61 crystals, our DFT code and VASP agreed within 0.05 eV on a centre and 1 point on a share nine times in ten, but another choice of orbitals often changes a share by 10 to 60% of itself, and typically moves a centre by 0.1 eV, or by 0.3 for an early metal's d and 0.7 for a metal's p."}, "notes": ["Our DFT code projects the states on free atoms' orbitals, made orthogonal by Löwdin's method, and our own script averages over energy, so counts and shares are approximate.", "A shell's centre is the mean energy of the middle 80% of its filled states, over all its element's atoms, and its marks are the means around their 10% and 90% points. Its count includes its share of the bonds, so a formally empty shell has one too.", "Energies are from the valence-band top, and states are counted down to −17 eV. A shell may have gaps between its marks, so its centre is a mean and needn't be a level. Weight in a distant band can pull a mark far out, and the centre too.", "The shares of the highest filled and the lowest empty state are means over any states that are degenerate with them. Those within 0.3 eV can differ, since a flatter band nearby can outweigh that state.", "The rest of the states lies in shells that aren't named, such as most elements' outer s, or in no orbital, as between the atoms. Most metals' empty p shells aren't projected on, so their neighbours' counts and shares take in part of that weight.", "The empty d shell of Cs isn't projected on, so the other atoms' shares take in part of that weight.", "These states are calculated without spin–orbit coupling, which would split Bi 6p, Cs 5p and I 5p.", "The remaining notes are on the crystal's structure and ground state.", "Without spin–orbit coupling, the gap in r²SCAN+rVV10 of a compound of Pb, Bi or Po can be far wider than the real one, as it is in PbTe and Bi₂Te₃.", "With spin–orbit coupling a gap in r²SCAN+rVV10 is usually too narrow, so it needn't be nearer the real one than the gap without."], "values": {"filled_shells": {"Cs 5p": {"electrons_per_atom": 6.0, "centre_eV": -7.41, "lower_mark_eV": -7.4, "upper_mark_eV": -7.4}, "Bi 6s": {"electrons_per_atom": 2.0, "centre_eV": -9.87, "lower_mark_eV": -12.8, "upper_mark_eV": -3.6}, "Bi 6p": {"electrons_per_atom": 2.2, "centre_eV": null, "lower_mark_eV": null, "upper_mark_eV": -1.4}, "I 5p": {"electrons_per_atom": 5.4, "centre_eV": -1.19, "lower_mark_eV": -2.8, "upper_mark_eV": -0.3}, "Cl 3p": {"electrons_per_atom": 5.6, "centre_eV": -2.3, "lower_mark_eV": -3.9, "upper_mark_eV": -1.3}}, "shares_within_0.3_eV_of_the_valence_band_top_percent": {"I 5p": 87, "Cl 3p": 7, "Bi 6s": 4, "Bi 6p": 1, "the rest": 1}, "shares_within_0.3_eV_of_the_conduction_band_bottom_percent": {"Bi 6p": 62, "I 5p": 23, "Bi 6s": 2, "Cl 3p": 1, "the rest": 13}, "shares_of_the_highest_filled_state_percent": {"I 5p": 72, "Cl 3p": 14, "Bi 6s": 11, "Bi 6p": 1, "the rest": 1}, "shares_of_the_lowest_empty_state_percent": {"Bi 6p": 65, "I 5p": 20, "Bi 6s": 2, "the rest": 13}}, "structure": {"cell": {"a": 8.231, "c": 9.941}, "sites": [["Cs", "1a", 0, 0, 0], ["Cs", "2d", "1/3", "2/3", 0.3148], ["Bi", "2d", "1/3", "2/3", 0.8353], ["I", "6i", 0.163, 0.837, 0.67], ["Cl", "3e", 0.5, 0, 0]], "relaxed_in": "r²SCAN+rVV10", "starting_structure": "a calculated one, made by putting other elements into a structure from the Materials Project or the Crystallography Open Database and relaxing it with the learned potential PET-OMat"}, "ground_state": {"method": "r²SCAN+rVV10", "program": "our DFT code", "energy_above_hull_meV_per_atom": 14, "magnetic_order": "none"}, "notes_on_the_results": {"notes": ["Part of Bi 6p lies far down, among the s bands, which pull its lower mark down to −11.6 eV, and can pull its centre too, which comes out at −3.89 eV, so neither is given as a value.", "The highest energy at which Cs 5p holds most of the states is −7.34 eV, and the next band begins 3.30 eV above that."]}, "run_times": {"this_property": ["Our DFT code, r²SCAN+rVV10 single point with density of states (14 atoms, 48 k-points, 384-point k-mesh for the density of states): 57 s on 16 vCPUs (Intel Xeon)."]}}